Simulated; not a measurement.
{"formula": "Ti3Pt4Sb4", "space_group": "I-42m", "property": "electronic permittivity and Born charges", "method": {"name": "HSE06 perturbation theory, with the ions held, on the structure from r²SCAN", "program": "dft", "known_error": "In our tests of HSE06 on 19 crystals without moments, the electronic permittivity was typically 2% from the measured one, and at worst 35% too low."}, "notes": ["The indices and the reflectance, at normal incidence, hold well below the gap and above the vibrations, and the polarisability is by Clausius and Mossotti's relation. A single permittivity is a mean over directions, and the single index and the reflectance follow from the mean electronic permittivity. The principal indices are listed lowest first, and the birefringence is their spread.", "Tensors have x along a and y in the plane of a and b, and a Born tensor is that of the atom at its site's listed position, with a row for each direction of the field. An element's sites are numbered in the structure's order.", "The structure's stability wasn't tested in HSE06.", "The values leave out spin–orbit coupling."], "caution": "Some of these results are doubtful; see the notes after them.", "structure": {"cell": {"a": 6.207, "c": 12.18}, "sites": [["Ti", "2a", 0, 0, 0], ["Ti", "4d", 0, 0.5, 0.25], ["Pt", "8i", 0.2319, 0.2319, 0.1309], ["Sb", "4c", 0, 0.5, 0], ["Sb", "4e", 0, 0, 0.2684]], "relaxed_in": "r²SCAN", "starting_structure": "a calculated one from the Open Quantum Materials Database"}, "values": {"electronic_permittivity": 16.5, "refractive_index": 4.06, "principal_refractive_indices": [3.996, 4.091, 4.091], "birefringence": 0.096, "reflectance_below_the_gap": 0.366, "electronic_polarisability_Å3_per_formula_unit": 46.9, "electronic_permittivity_tensor": [[16.7, 0, 0], [0, 16.7, 0], [0, 0, 16.0]], "born_charges_e": [{"site": "Ti1", "mean": 2.91, "tensor": [[3.01, 0, 0], [0, 3.01, 0], [0, 0, 2.71]]}, {"site": "Ti2", "mean": 2.53, "tensor": [[2.49, 0.28, 0], [-0.28, 2.49, 0], [0, 0, 2.61]]}, {"site": "Pt", "mean": -3.72, "tensor": [[-3.71, 0.26, -0.01], [0.26, -3.71, -0.01], [-0.46, -0.46, -3.75]]}, {"site": "Sb1", "mean": 1.51, "tensor": [[1.72, 0, 0], [0, 1.34, 0], [0, 0, 1.47]]}, {"site": "Sb2", "mean": 1.95, "tensor": [[1.89, 0.12, 0], [0.12, 1.89, 0], [0, 0, 2.07]]}]}, "ground_state": {"method": "r²SCAN", "program": "dft", "energy_above_hull_meV_per_atom": 0, "magnetic_order": "none"}, "notes_on_the_results": {"notes": ["Where the gap without exact exchange is narrow or closed, as it is here, HSE06's electronic permittivity can be far off.", "The remaining notes are on the crystal's structure and ground state.", "Without spin–orbit coupling, a narrow gap in r²SCAN of a compound of Sb, Te, Hg or Tl can be too wide as well as too narrow."]}, "run_times": {"this_property": ["HSE06 single point (11 atoms, 32 k-points): 40 s on 16 vCPUs (Intel Xeon).", "HSE06 DFPT permittivity and Born charges with their ground state (11 atoms, 32 k-points, further k-points of its own for the field's response): 2.4 min on 16 vCPUs (Intel Xeon).", "Together these used 48 vCPU-minutes."]}}